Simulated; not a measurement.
{"material": "amorphous Ti₀.₆Sr₀.₄O₁.₆ on GaN", "family": "amorphous insulators on GaN and silicon carbide", "design": {"channel": "GaN", "host": "Ti", "guest": "Sr", "share": 0.4, "nitrogen": 0}, "what": "one periodic stack of amorphous Ti₀.₆Sr₀.₄O₁.₆ and GaN(0001), with two interfaces", "formula": "Ga120Sr16Ti24H18N120O73", "method": "Quenched from the melt with the learned potential PET-MAD, and partly relaxed in r²SCAN with the channel's inner planes held. The barriers use this stack's line-up, HSE06 edges for the channel, and dielectric-dependent PBE0 edges for the vibrating glass. The channel is two mirrored halves, whose backs are capped with hydrogen and face each other across a gap.", "check_against_measurements": {"summary": "Barriers for holes were compared with 18 photoemission values from three groups, mostly of simple oxides on GaN. A change of insulator within one group's values was 0.63 eV off, against 1.03 eV for predicting no change, but among the metal oxides alone it was hardly better than predicting no change. Barriers for electrons failed the same check (1.6 eV off, no better than no change), and oxynitrides, the interface's own dipole and the other properties are unchecked.", "properties": {"barrier for holes": {"bar": "missed, with an error in a change of 0.63 eV, where 0.5 was allowed and predicting no change gives 1.03", "least_change_taken_as_resolved": "0.65 eV"}}, "failed": {"barrier for electrons": "an error in a change of 1.63 eV, against a bar of 0.50 and 1.60 for predicting no change"}}, "known_limit": "Against 12 measured cases on GaN and SiC, ten of this method's conduction edges were within about 0.8 eV, as often high as low. MgO's was about 3 eV too low, and that of an oxide of Al and Ti 1.5 eV too high. So a change in the barrier for electrons between insulators was no better than predicting none.", "caveats": ["By our own rule, a cell is partly crystallised if its cations' strongest Bragg peak is over half a perfect crystal's. Glassy ones have 0.15 to 0.4 of it, and some lie between.", "The hybrid's gaps of these glasses can miss those of real films by about 2 eV either way. Silica's is 9.9 eV against a measured 8.9 (Afanas'ev and Stesmans, 2000), and MgO's barriers on GaN are 2.3 eV for holes and 0.1 for electrons, against a measured 1.2 and 2.8 (Supardan and colleagues, 2019)."], "against_photoemission": "This very pair wasn't compared. In the check's TiO₂ on GaN, the insulator's conduction edge over the channel's valence edge is 0.53 eV above one group's measured value, and the barrier for holes is 0.34 eV above one group's measured value. This design may miss by another amount.", "quench_ps": 13.8, "partly_crystallised": false, "strongest_bragg_peak_of_the_cations": 0.219, "barriers_ev": {"electrons": 1.333, "holes": 1.127}, "r2scan_gap_at_one_k_point_ev": 2.201, "largest_force_left_ev_angstrom": 0.099, "structure_from_learned_potential": {"lattice_angstrom": [[9.567, 5.524, 0.0], [-9.567, 5.524, 0.0], [0.0, 0.0, 47.048]], "sites_fractional": [["Ga", 0.9992, 0.4976, 0.5947], ["Ga", 0.1686, 0.8326, 0.5967], ["Ga", 0.003, 0.0015, 0.5969], ["Ga", 0.1661, 0.3346, 0.5957], ["Ga", 0.3356, 0.6672, 0.5969], ["Ga", 0.3351, 0.1684, 0.5967], ["Ga", 0.4975, 0.4971, 0.5945], ["Ga", 0.667, 0.833, 0.5962], ["Ga", 0.497, 0.9957, 0.5969], ["Ga", 0.6653, 0.3345, 0.5971], ["Ga", 0.8329, 0.6667, 0.5952], ["Ga", 0.8317, 0.1652, 0.5969], ["N", 0.1679, 0.6666, 0.5831], ["N", 0.3324, 0.9996, 0.5827], ["N", 0.1681, 0.1684, 0.583], ["N", 0.3324, 0.5006, 0.5825], ["N", 0.501, 0.8322, 0.5824], ["N", 0.4992, 0.3311, 0.5819], ["N", 0.6659, 0.6664, 0.5823], ["N", 0.8356, 0.0007, 0.5834], ["N", 0.6649, 0.1659, 0.5841], ["N", 0.8326, 0.4994, 0.5823], ["N", 0.0014, 0.8333, 0.5834], ["N", 0.9974, 0.3296, 0.5818], ["Ga", 0.1673, 0.667, 0.5413], ["Ga", 0.3333, 1.0, 0.5414], ["Ga", 0.1672, 0.1669, 0.5414], ["Ga", 0.3331, 0.5003, 0.541], ["Ga", 0.5001, 0.8332, 0.5412], ["Ga", 0.4999, 0.3324, 0.5409], ["Ga", 0.6666, 0.6669, 0.5409], ["Ga", 0.834, 0.0004, 0.5416], ["Ga", 0.6664, 0.1666, 0.5419], ["Ga", 0.8328, 0.4994, 0.541], ["Ga", 0.0006, 0.8335, 0.5414], ["Ga", 0.9995, 0.3323, 0.5409], ["N", 0.0, 0.5, 0.5276], ["N", 0.1667, 0.8333, 0.5276], ["N", 0.0, 0.0, 0.5276], ["N", 0.1667, 0.3333, 0.5276], ["N", 0.3333, 0.6667, 0.5276], ["N", 0.3333, 0.1667, 0.5276], ["N", 0.5, 0.5, 0.5276], ["N", 0.6667, 0.8333, 0.5276], ["N", 0.5, 0.0, 0.5276], ["N", 0.6667, 0.3333, 0.5276], ["N", 0.8333, 0.6667, 0.5276], ["N", 0.8333, 0.1667, 0.5276], ["Ga", 0.0, 0.5, 0.486], ["Ga", 0.1667, 0.8333, 0.486], ["Ga", 0.0, 0.0, 0.486], ["Ga", 0.1667, 0.3333, 0.486], ["Ga", 0.3333, 0.6667, 0.486], ["Ga", 0.3333, 0.1667, 0.486], ["Ga", 0.5, 0.5, 0.486], ["Ga", 0.6667, 0.8333, 0.486], ["Ga", 0.5, 0.0, 0.486], ["Ga", 0.6667, 0.3333, 0.486], ["Ga", 0.8333, 0.6667, 0.486], ["Ga", 0.8333, 0.1667, 0.486], ["N", 0.1667, 0.6667, 0.4724], ["N", 0.3333, 1.0, 0.4724], ["N", 0.1667, 0.1667, 0.4724], ["N", 0.3333, 0.5, 0.4724], ["N", 0.5, 0.8333, 0.4724], ["N", 0.5, 0.3333, 0.4724], ["N", 0.6667, 0.6667, 0.4724], ["N", 0.8333, 1.0, 0.4724], ["N", 0.6667, 0.1667, 0.4724], ["N", 0.8333, 0.5, 0.4724], ["N", 0.0, 0.8333, 0.4724], ["N", 1.0, 0.3333, 0.4724], ["Ga", 0.1667, 0.6667, 0.4308], ["Ga", 0.3333, 1.0, 0.4308], ["Ga", 0.1667, 0.1667, 0.4308], ["Ga", 0.3333, 0.5, 0.4308], ["Ga", 0.5, 0.8333, 0.4308], ["Ga", 0.5, 0.3333, 0.4308], ["Ga", 0.6667, 0.6667, 0.4308], ["Ga", 0.8333, 1.0, 0.4308], ["Ga", 0.6667, 0.1667, 0.4308], ["Ga", 0.8333, 0.5, 0.4308], ["Ga", 0.0, 0.8333, 0.4308], ["Ga", 1.0, 0.3333, 0.4308], ["N", 0.0, 0.5, 0.4172], ["N", 0.1667, 0.8333, 0.4172], ["N", 0.0, 0.0, 0.4172], ["N", 0.1667, 0.3333, 0.4172], ["N", 0.3333, 0.6667, 0.4172], ["N", 0.3333, 0.1667, 0.4172], ["N", 0.5, 0.5, 0.4172], ["N", 0.6667, 0.8333, 0.4172], ["N", 0.5, 0.0, 0.4172], ["N", 0.6667, 0.3333, 0.4172], ["N", 0.8333, 0.6667, 0.4172], ["N", 0.8333, 0.1667, 0.4172], ["Ga", 0.0, 0.5, 0.3756], ["Ga", 0.1667, 0.8333, 0.3756], ["Ga", 0.0, 0.0, 0.3756], ["Ga", 0.1667, 0.3333, 0.3756], ["Ga", 0.3333, 0.6667, 0.3756], ["Ga", 0.3333, 0.1667, 0.3756], ["Ga", 0.5, 0.5, 0.3756], ["Ga", 0.6667, 0.8333, 0.3756], ["Ga", 0.5, 0.0, 0.3756], ["Ga", 0.6667, 0.3333, 0.3756], ["Ga", 0.8333, 0.6667, 0.3756], ["Ga", 0.8333, 0.1667, 0.3756], ["N", 0.1667, 0.6667, 0.3619], ["N", 0.3333, 1.0, 0.3619], ["N", 0.1667, 0.1667, 0.3619], ["N", 0.3333, 0.5, 0.3619], ["N", 0.5, 0.8333, 0.3619], ["N", 0.5, 0.3333, 0.3619], ["N", 0.6667, 0.6667, 0.3619], ["N", 0.8333, 1.0, 0.3619], ["N", 0.6667, 0.1667, 0.3619], ["N", 0.8333, 0.5, 0.3619], ["N", 0.0, 0.8333, 0.3619], ["N", 1.0, 0.3333, 0.3619], ["H", 0.3333, 1.0, 0.3403], ["H", 0.1667, 0.1667, 0.3403], ["H", 0.3333, 0.5, 0.3403], ["H", 0.5, 0.8333, 0.3403], ["H", 0.6667, 0.6667, 0.3403], ["H", 0.6667, 0.1667, 0.3403], ["H", 0.8333, 0.5, 0.3403], ["H", 0.0, 0.8333, 0.3403], ["H", 1.0, 0.3333, 0.3403], ["Ga", 0.9951, 0.5001, 0.998], ["Ga", 0.1622, 0.8339, 0.9999], ["Ga", 0.9982, 0.0008, 0.002], ["Ga", 0.1652, 0.3313, 0.9992], ["Ga", 0.3313, 0.6675, 0.9997], ["Ga", 0.3285, 0.1658, 0.9985], ["Ga", 0.4992, 0.5019, 0.0004], ["Ga", 0.6685, 0.838, 0.0029], ["Ga", 0.5018, 0.0052, 0.9995], ["Ga", 0.6667, 0.3349, 0.0006], ["Ga", 0.831, 0.666, 0.0016], ["Ga", 0.8352, 0.1691, 0.004], ["N", 0.1641, 0.6665, 0.0123], ["N", 0.3322, 0.0006, 0.0127], ["N", 0.1655, 0.167, 0.0142], ["N", 0.3306, 0.5, 0.0133], ["N", 0.4974, 0.836, 0.0134], ["N", 0.4973, 0.333, 0.0124], ["N", 0.6659, 0.6683, 0.0145], ["N", 0.8333, 0.0017, 0.0158], ["N", 0.6661, 0.1688, 0.0148], ["N", 0.8322, 0.5003, 0.0144], ["N", 0.997, 0.8332, 0.0145], ["N", 0.0027, 0.3386, 0.0135], ["Ga", 0.1661, 0.6663, 0.0545], ["Ga", 0.3332, 0.0003, 0.0545], ["Ga", 0.1671, 0.1671, 0.0553], ["Ga", 0.3327, 0.4998, 0.0548], ["Ga", 0.499, 0.8338, 0.0552], ["Ga", 0.4994, 0.3329, 0.0546], ["Ga", 0.6667, 0.6665, 0.0557], ["Ga", 0.8337, 1.0, 0.0565], ["Ga", 0.6659, 0.1667, 0.0558], ["Ga", 0.8338, 0.4998, 0.0554], ["Ga", 0.9998, 0.8332, 0.0556], ["Ga", 0.0016, 0.3352, 0.0551], ["N", 0.0, 0.5, 0.0688], ["N", 0.1667, 0.8333, 0.0688], ["N", 0.0, 0.0, 0.0688], ["N", 0.1667, 0.3333, 0.0688], ["N", 0.3333, 0.6667, 0.0688], ["N", 0.3333, 0.1667, 0.0688], ["N", 0.5, 0.5, 0.0688], ["N", 0.6667, 0.8333, 0.0688], ["N", 0.5, 0.0, 0.0688], ["N", 0.6667, 0.3333, 0.0688], ["N", 0.8333, 0.6667, 0.0688], ["N", 0.8333, 0.1667, 0.0688], ["Ga", 0.0, 0.5, 0.1104], ["Ga", 0.1667, 0.8333, 0.1104], ["Ga", 0.0, 0.0, 0.1104], ["Ga", 0.1667, 0.3333, 0.1104], ["Ga", 0.3333, 0.6667, 0.1104], ["Ga", 0.3333, 0.1667, 0.1104], ["Ga", 0.5, 0.5, 0.1104], ["Ga", 0.6667, 0.8333, 0.1104], ["Ga", 0.5, 0.0, 0.1104], ["Ga", 0.6667, 0.3333, 0.1104], ["Ga", 0.8333, 0.6667, 0.1104], ["Ga", 0.8333, 0.1667, 0.1104], ["N", 0.1667, 0.6667, 0.124], ["N", 0.3333, 1.0, 0.124], ["N", 0.1667, 0.1667, 0.124], ["N", 0.3333, 0.5, 0.124], ["N", 0.5, 0.8333, 0.124], ["N", 0.5, 0.3333, 0.124], ["N", 0.6667, 0.6667, 0.124], ["N", 0.8333, 1.0, 0.124], ["N", 0.6667, 0.1667, 0.124], ["N", 0.8333, 0.5, 0.124], ["N", 0.0, 0.8333, 0.124], ["N", 1.0, 0.3333, 0.124], ["Ga", 0.1667, 0.6667, 0.1656], ["Ga", 0.3333, 1.0, 0.1656], ["Ga", 0.1667, 0.1667, 0.1656], ["Ga", 0.3333, 0.5, 0.1656], ["Ga", 0.5, 0.8333, 0.1656], ["Ga", 0.5, 0.3333, 0.1656], ["Ga", 0.6667, 0.6667, 0.1656], ["Ga", 0.8333, 1.0, 0.1656], ["Ga", 0.6667, 0.1667, 0.1656], ["Ga", 0.8333, 0.5, 0.1656], ["Ga", 0.0, 0.8333, 0.1656], ["Ga", 1.0, 0.3333, 0.1656], ["N", 0.0, 0.5, 0.1792], ["N", 0.1667, 0.8333, 0.1792], ["N", 0.0, 0.0, 0.1792], ["N", 0.1667, 0.3333, 0.1792], ["N", 0.3333, 0.6667, 0.1792], ["N", 0.3333, 0.1667, 0.1792], ["N", 0.5, 0.5, 0.1792], ["N", 0.6667, 0.8333, 0.1792], ["N", 0.5, 0.0, 0.1792], ["N", 0.6667, 0.3333, 0.1792], ["N", 0.8333, 0.6667, 0.1792], ["N", 0.8333, 0.1667, 0.1792], ["Ga", 0.0, 0.5, 0.2208], ["Ga", 0.1667, 0.8333, 0.2208], ["Ga", 0.0, 0.0, 0.2208], ["Ga", 0.1667, 0.3333, 0.2208], ["Ga", 0.3333, 0.6667, 0.2208], ["Ga", 0.3333, 0.1667, 0.2208], ["Ga", 0.5, 0.5, 0.2208], ["Ga", 0.6667, 0.8333, 0.2208], ["Ga", 0.5, 0.0, 0.2208], ["Ga", 0.6667, 0.3333, 0.2208], ["Ga", 0.8333, 0.6667, 0.2208], ["Ga", 0.8333, 0.1667, 0.2208], ["N", 0.1667, 0.6667, 0.2344], ["N", 0.3333, 1.0, 0.2344], ["N", 0.1667, 0.1667, 0.2344], ["N", 0.3333, 0.5, 0.2344], ["N", 0.5, 0.8333, 0.2344], ["N", 0.5, 0.3333, 0.2344], ["N", 0.6667, 0.6667, 0.2344], ["N", 0.8333, 1.0, 0.2344], ["N", 0.6667, 0.1667, 0.2344], ["N", 0.8333, 0.5, 0.2344], ["N", 0.0, 0.8333, 0.2344], ["N", 1.0, 0.3333, 0.2344], ["H", 0.3333, 1.0, 0.2561], ["H", 0.1667, 0.1667, 0.2561], ["H", 0.3333, 0.5, 0.2561], ["H", 0.5, 0.8333, 0.2561], ["H", 0.6667, 0.6667, 0.2561], ["H", 0.6667, 0.1667, 0.2561], ["H", 0.8333, 0.5, 0.2561], ["H", 0.0, 0.8333, 0.2561], ["H", 1.0, 0.3333, 0.2561], ["Sr", 0.3954, 0.5166, 0.8224], ["O", 0.817, 0.6508, 0.6347], ["O", 0.3497, 0.6725, 0.9596], ["O", 0.0296, 0.0036, 0.636], ["O", 0.6934, 0.3394, 0.9615], ["Sr", 0.9935, 0.6301, 0.6682], ["Ti", 0.6104, 0.5854, 0.8911], ["O", 0.1368, 0.8393, 0.9614], ["O", 0.8346, 0.6529, 0.962], ["O", 0.4153, 0.2794, 0.8287], ["O", 0.273, 0.2754, 0.908], ["O", 0.6891, 0.3419, 0.7952], ["Ti", 0.5826, 0.8318, 0.7843], ["O", 0.4131, 0.7483, 0.8113], ["O", 0.3521, 0.9953, 0.681], ["Ti", 0.6997, 0.1738, 0.9446], ["Ti", 0.9913, 0.0458, 0.6711], ["O", 0.4755, 0.4514, 0.7808], ["O", 0.3085, 0.4922, 0.7411], ["O", 0.8198, 0.4054, 0.735], ["O", 0.7938, 0.3069, 0.9156], ["O", 0.9945, 0.3017, 0.7521], ["Ti", 0.8321, 0.9909, 0.9381], ["Ti", 0.3136, 0.8205, 0.7938], ["O", 0.9495, 0.9735, 0.8238], ["Ti", 0.9957, 0.3286, 0.6519], ["O", 0.1479, 0.1641, 0.7532], ["O", 0.7407, 0.4911, 0.6846], ["O", 0.5246, 0.0488, 0.9606], ["O", 0.4781, 0.9717, 0.6352], ["O", 0.2272, 0.7036, 0.6856], ["Sr", 0.5995, 0.8824, 0.8738], ["Ti", 0.3285, 0.2605, 0.8685], ["Ti", 0.904, 0.3135, 0.7194], ["O", 0.6457, 0.7462, 0.8092], ["Sr", 0.1905, 0.0919, 0.8026], ["O", 0.9779, 0.4985, 0.9588], ["Ti", 0.1714, 0.3356, 0.7604], ["O", 0.7296, 0.7149, 0.8685], ["O", 0.9737, 0.4091, 0.6859], ["Sr", 0.9821, 0.9723, 0.8749], ["O", 0.1245, 0.0177, 0.6878], ["Sr", 0.6347, 0.1508, 0.7593], ["O", 0.9774, 0.1474, 0.916], ["O", 0.734, 0.0054, 0.7829], ["Sr", 0.9354, 0.1848, 0.8188], ["O", 0.7029, 0.0373, 0.9184], ["O", 0.4726, 0.4071, 0.7173], ["Sr", 0.3399, 0.7257, 0.7295], ["Sr", 0.3223, 0.1444, 0.7231], ["Sr", 0.1493, 0.4834, 0.9278], ["O", 0.1792, 0.8344, 0.6374], ["Sr", 0.9028, 0.5996, 0.8668], ["O", 0.4564, 0.9045, 0.7678], ["Ti", 0.8405, 0.8016, 0.8076], ["O", 0.5215, 0.679, 0.9089], ["O", 0.873, 0.6666, 0.8196], ["O", 0.8265, 0.1531, 0.9648], ["O", 0.3784, 0.8733, 0.8807], ["O", 0.1142, 0.9851, 0.9191], ["Sr", 0.9003, 0.5894, 0.7729], ["O", 0.3406, 0.1016, 0.8767], ["Ti", 0.8838, 0.2238, 0.8933], ["Ti", 0.5158, 0.6891, 0.9472], ["Ti", 0.6586, 0.416, 0.7178], ["O", 0.7046, 0.5065, 0.9085], ["Ti", 0.5162, 0.3137, 0.7958], ["O", 0.2988, 0.1571, 0.9598], ["Ti", 0.3592, 0.8145, 0.6598], ["O", 0.5657, 0.2286, 0.7155], ["O", 0.6006, 0.6308, 0.6775], ["O", 0.5093, 0.8368, 0.6843], ["Ti", 0.8275, 0.5097, 0.9389], ["O", 0.6912, 0.5567, 0.7453], ["O", 0.6823, 0.8456, 0.635], ["O", 0.3316, 0.158, 0.6361], ["O", 0.996, 0.4777, 0.6333], ["O", 0.7698, 0.1407, 0.7161], ["O", 0.1017, 0.8304, 0.8668], ["O", 0.4164, 0.1656, 0.7736], ["O", 0.6671, 0.8483, 0.9632], ["Ti", 0.5143, 0.5379, 0.7464], ["O", 0.5133, 0.5419, 0.9621], ["Ti", 0.2331, 0.0043, 0.6565], ["O", 0.3444, 0.6739, 0.6364], ["Sr", 0.3419, 0.4855, 0.6687], ["O", 0.5629, 0.7319, 0.7512], ["O", 0.8408, 0.1791, 0.6373], ["Ti", 0.9941, 0.8241, 0.9382], ["O", 0.9077, 0.831, 0.7723], ["O", 0.9729, 0.6705, 0.9178], ["O", 0.1717, 0.7029, 0.7728], ["O", 0.0146, 0.3892, 0.8819], ["O", 0.4606, 0.461, 0.8697], ["Sr", 0.3345, 0.9876, 0.9267], ["Ti", 0.6607, 0.515, 0.6508], ["O", 0.1606, 0.3132, 0.9602], ["Ti", 0.2807, 0.9291, 0.8595], ["O", 0.1661, 0.2049, 0.8531], ["Sr", 0.8831, 0.9982, 0.741], ["O", 0.8341, 0.8534, 0.9195], ["O", 0.8122, 0.1086, 0.863], ["O", 0.1552, 0.3481, 0.6349], ["O", 0.2872, 0.9335, 0.8193], ["O", 0.828, 0.92, 0.6897], ["O", 0.4956, 0.4808, 0.6334], ["Sr", 0.6186, 0.1518, 0.6688], ["O", 0.9775, 0.994, 0.9629], ["Ti", 0.1713, 0.176, 0.9373], ["Ti", 0.6549, 0.8094, 0.6715], ["O", 0.0362, 0.2173, 0.6827], ["O", 0.6568, 0.3541, 0.6361], ["O", 0.1745, 0.3409, 0.7984]]}, "structure_after_r2scan": {"lattice_angstrom": [[9.567, 5.524, 0.0], [-9.567, 5.524, 0.0], [0.0, 0.0, 47.048]], "sites_fractional": [["Ga", 0.0006, 0.4977, 0.5948], ["Ga", 0.17, 0.8334, 0.5969], ["Ga", 0.0033, 0.0016, 0.5965], ["Ga", 0.1681, 0.3348, 0.5953], ["Ga", 0.3368, 0.6668, 0.5971], ["Ga", 0.3361, 0.1678, 0.5964], ["Ga", 0.4998, 0.4973, 0.5946], ["Ga", 0.6684, 0.8328, 0.5965], ["Ga", 0.4988, 0.9957, 0.5969], ["Ga", 0.6662, 0.3339, 0.5966], ["Ga", 0.8344, 0.6663, 0.5952], ["Ga", 0.8338, 0.1661, 0.5969], ["N", 0.1695, 0.6672, 0.5832], ["N", 0.3339, 0.9996, 0.5827], ["N", 0.1693, 0.1681, 0.5828], ["N", 0.3348, 0.5012, 0.5824], ["N", 0.5024, 0.8319, 0.5825], ["N", 0.5002, 0.331, 0.5817], ["N", 0.6679, 0.6667, 0.5824], ["N", 0.8358, 0.0007, 0.5833], ["N", 0.6665, 0.1657, 0.5839], ["N", 0.8341, 0.4992, 0.5822], ["N", 0.0027, 0.8335, 0.5834], ["N", 0.9993, 0.3302, 0.5817], ["Ga", 0.1675, 0.6672, 0.5415], ["Ga", 0.3336, 0.0001, 0.5415], ["Ga", 0.1673, 0.167, 0.5414], ["Ga", 0.3335, 0.5006, 0.5411], ["Ga", 0.5003, 0.8331, 0.5414], ["Ga", 0.4999, 0.3325, 0.5409], ["Ga", 0.6668, 0.6671, 0.5411], ["Ga", 0.8337, 0.0004, 0.5416], ["Ga", 0.6666, 0.1665, 0.5419], ["Ga", 0.8331, 0.4996, 0.5411], ["Ga", 0.0007, 0.8335, 0.5415], ["Ga", 0.9996, 0.3325, 0.5409], ["N", 0.0, 0.5, 0.5276], ["N", 0.1667, 0.8333, 0.5276], ["N", 0.0, 0.0, 0.5276], ["N", 0.1667, 0.3333, 0.5276], ["N", 0.3333, 0.6667, 0.5276], ["N", 0.3333, 0.1667, 0.5276], ["N", 0.5, 0.5, 0.5276], ["N", 0.6667, 0.8333, 0.5276], ["N", 0.5, 0.0, 0.5276], ["N", 0.6667, 0.3333, 0.5276], ["N", 0.8333, 0.6667, 0.5276], ["N", 0.8333, 0.1667, 0.5276], ["Ga", 0.0, 0.5, 0.486], ["Ga", 0.1667, 0.8333, 0.486], ["Ga", 0.0, 0.0, 0.486], ["Ga", 0.1667, 0.3333, 0.486], ["Ga", 0.3333, 0.6667, 0.486], ["Ga", 0.3333, 0.1667, 0.486], ["Ga", 0.5, 0.5, 0.486], ["Ga", 0.6667, 0.8333, 0.486], ["Ga", 0.5, 0.0, 0.486], ["Ga", 0.6667, 0.3333, 0.486], ["Ga", 0.8333, 0.6667, 0.486], ["Ga", 0.8333, 0.1667, 0.486], ["N", 0.1667, 0.6667, 0.4724], ["N", 0.3333, 1.0, 0.4724], ["N", 0.1667, 0.1667, 0.4724], ["N", 0.3333, 0.5, 0.4724], ["N", 0.5, 0.8333, 0.4724], ["N", 0.5, 0.3333, 0.4724], ["N", 0.6667, 0.6667, 0.4724], ["N", 0.8333, 1.0, 0.4724], ["N", 0.6667, 0.1667, 0.4724], ["N", 0.8333, 0.5, 0.4724], ["N", 0.0, 0.8333, 0.4724], ["N", 1.0, 0.3333, 0.4724], ["Ga", 0.1667, 0.6667, 0.4308], ["Ga", 0.3333, 1.0, 0.4308], ["Ga", 0.1667, 0.1667, 0.4308], ["Ga", 0.3333, 0.5, 0.4308], ["Ga", 0.5, 0.8333, 0.4308], ["Ga", 0.5, 0.3333, 0.4308], ["Ga", 0.6667, 0.6667, 0.4308], ["Ga", 0.8333, 1.0, 0.4308], ["Ga", 0.6667, 0.1667, 0.4308], ["Ga", 0.8333, 0.5, 0.4308], ["Ga", 0.0, 0.8333, 0.4308], ["Ga", 1.0, 0.3333, 0.4308], ["N", 0.0, 0.5, 0.4172], ["N", 0.1667, 0.8333, 0.4172], ["N", 0.0, 0.0, 0.4172], ["N", 0.1667, 0.3333, 0.4172], ["N", 0.3333, 0.6667, 0.4172], ["N", 0.3333, 0.1667, 0.4172], ["N", 0.5, 0.5, 0.4172], ["N", 0.6667, 0.8333, 0.4172], ["N", 0.5, 0.0, 0.4172], ["N", 0.6667, 0.3333, 0.4172], ["N", 0.8333, 0.6667, 0.4172], ["N", 0.8333, 0.1667, 0.4172], ["Ga", 0.0, 0.5, 0.3756], ["Ga", 0.1667, 0.8333, 0.3756], ["Ga", 0.0, 0.0, 0.3756], ["Ga", 0.1667, 0.3333, 0.3756], ["Ga", 0.3333, 0.6667, 0.3756], ["Ga", 0.3333, 0.1667, 0.3756], ["Ga", 0.5, 0.5, 0.3756], ["Ga", 0.6667, 0.8333, 0.3756], ["Ga", 0.5, 0.0, 0.3756], ["Ga", 0.6667, 0.3333, 0.3756], ["Ga", 0.8333, 0.6667, 0.3756], ["Ga", 0.8333, 0.1667, 0.3756], ["N", 0.1667, 0.6667, 0.3619], ["N", 0.3333, 1.0, 0.3619], ["N", 0.1667, 0.1667, 0.3619], ["N", 0.3333, 0.5, 0.3619], ["N", 0.5, 0.8333, 0.3619], ["N", 0.5, 0.3333, 0.3619], ["N", 0.6667, 0.6667, 0.3619], ["N", 0.8333, 1.0, 0.3619], ["N", 0.6667, 0.1667, 0.3619], ["N", 0.8333, 0.5, 0.3619], ["N", 0.0, 0.8333, 0.3619], ["N", 1.0, 0.3333, 0.3619], ["H", 0.3333, 1.0, 0.3403], ["H", 0.1667, 0.1667, 0.3403], ["H", 0.3333, 0.5, 0.3403], ["H", 0.5, 0.8333, 0.3403], ["H", 0.6667, 0.6667, 0.3403], ["H", 0.6667, 0.1667, 0.3403], ["H", 0.8333, 0.5, 0.3403], ["H", 0.0, 0.8333, 0.3403], ["H", 1.0, 0.3333, 0.3403], ["Ga", 0.9955, 0.5, 0.9979], ["Ga", 0.1623, 0.8336, 0.9997], ["Ga", 0.9981, 0.0005, 0.0018], ["Ga", 0.1653, 0.3307, 0.9987], ["Ga", 0.3306, 0.6668, 0.9996], ["Ga", 0.3285, 0.1651, 0.9983], ["Ga", 0.4991, 0.5015, 0.0001], ["Ga", 0.668, 0.8374, 0.0027], ["Ga", 0.5019, 0.0052, 0.9993], ["Ga", 0.667, 0.3344, 0.0003], ["Ga", 0.8309, 0.6654, 0.0012], ["Ga", 0.8351, 0.1687, 0.0036], ["N", 0.1641, 0.6663, 0.0123], ["N", 0.3324, 0.0003, 0.0126], ["N", 0.1655, 0.1667, 0.014], ["N", 0.3308, 0.4996, 0.0131], ["N", 0.4973, 0.8355, 0.0133], ["N", 0.4976, 0.3327, 0.0122], ["N", 0.666, 0.668, 0.0143], ["N", 0.8332, 0.0012, 0.0156], ["N", 0.6664, 0.1687, 0.0146], ["N", 0.8324, 0.5001, 0.0142], ["N", 0.9969, 0.8328, 0.0143], ["N", 0.0028, 0.338, 0.0133], ["Ga", 0.166, 0.6663, 0.0544], ["Ga", 0.3332, 0.0003, 0.0545], ["Ga", 0.1671, 0.1673, 0.0551], ["Ga", 0.3326, 0.4997, 0.0547], ["Ga", 0.4989, 0.8338, 0.055], ["Ga", 0.4994, 0.3329, 0.0545], ["Ga", 0.6668, 0.6665, 0.0555], ["Ga", 0.8337, 1.0, 0.0564], ["Ga", 0.666, 0.1668, 0.0556], ["Ga", 0.8337, 0.4998, 0.0552], ["Ga", 0.9997, 0.8331, 0.0554], ["Ga", 0.0017, 0.3353, 0.0549], ["N", 0.0, 0.5, 0.0688], ["N", 0.1667, 0.8333, 0.0688], ["N", 0.0, 0.0, 0.0688], ["N", 0.1667, 0.3333, 0.0688], ["N", 0.3333, 0.6667, 0.0688], ["N", 0.3333, 0.1667, 0.0688], ["N", 0.5, 0.5, 0.0688], ["N", 0.6667, 0.8333, 0.0688], ["N", 0.5, 0.0, 0.0688], ["N", 0.6667, 0.3333, 0.0688], ["N", 0.8333, 0.6667, 0.0688], ["N", 0.8333, 0.1667, 0.0688], ["Ga", 0.0, 0.5, 0.1104], ["Ga", 0.1667, 0.8333, 0.1104], ["Ga", 0.0, 0.0, 0.1104], ["Ga", 0.1667, 0.3333, 0.1104], ["Ga", 0.3333, 0.6667, 0.1104], ["Ga", 0.3333, 0.1667, 0.1104], ["Ga", 0.5, 0.5, 0.1104], ["Ga", 0.6667, 0.8333, 0.1104], ["Ga", 0.5, 0.0, 0.1104], ["Ga", 0.6667, 0.3333, 0.1104], ["Ga", 0.8333, 0.6667, 0.1104], ["Ga", 0.8333, 0.1667, 0.1104], ["N", 0.1667, 0.6667, 0.124], ["N", 0.3333, 1.0, 0.124], ["N", 0.1667, 0.1667, 0.124], ["N", 0.3333, 0.5, 0.124], ["N", 0.5, 0.8333, 0.124], ["N", 0.5, 0.3333, 0.124], ["N", 0.6667, 0.6667, 0.124], ["N", 0.8333, 1.0, 0.124], ["N", 0.6667, 0.1667, 0.124], ["N", 0.8333, 0.5, 0.124], ["N", 0.0, 0.8333, 0.124], ["N", 1.0, 0.3333, 0.124], ["Ga", 0.1667, 0.6667, 0.1656], ["Ga", 0.3333, 1.0, 0.1656], ["Ga", 0.1667, 0.1667, 0.1656], ["Ga", 0.3333, 0.5, 0.1656], ["Ga", 0.5, 0.8333, 0.1656], ["Ga", 0.5, 0.3333, 0.1656], ["Ga", 0.6667, 0.6667, 0.1656], ["Ga", 0.8333, 1.0, 0.1656], ["Ga", 0.6667, 0.1667, 0.1656], ["Ga", 0.8333, 0.5, 0.1656], ["Ga", 0.0, 0.8333, 0.1656], ["Ga", 1.0, 0.3333, 0.1656], ["N", 0.0, 0.5, 0.1792], ["N", 0.1667, 0.8333, 0.1792], ["N", 0.0, 0.0, 0.1792], ["N", 0.1667, 0.3333, 0.1792], ["N", 0.3333, 0.6667, 0.1792], ["N", 0.3333, 0.1667, 0.1792], ["N", 0.5, 0.5, 0.1792], ["N", 0.6667, 0.8333, 0.1792], ["N", 0.5, 0.0, 0.1792], ["N", 0.6667, 0.3333, 0.1792], ["N", 0.8333, 0.6667, 0.1792], ["N", 0.8333, 0.1667, 0.1792], ["Ga", 0.0, 0.5, 0.2208], ["Ga", 0.1667, 0.8333, 0.2208], ["Ga", 0.0, 0.0, 0.2208], ["Ga", 0.1667, 0.3333, 0.2208], ["Ga", 0.3333, 0.6667, 0.2208], ["Ga", 0.3333, 0.1667, 0.2208], ["Ga", 0.5, 0.5, 0.2208], ["Ga", 0.6667, 0.8333, 0.2208], ["Ga", 0.5, 0.0, 0.2208], ["Ga", 0.6667, 0.3333, 0.2208], ["Ga", 0.8333, 0.6667, 0.2208], ["Ga", 0.8333, 0.1667, 0.2208], ["N", 0.1667, 0.6667, 0.2344], ["N", 0.3333, 1.0, 0.2344], ["N", 0.1667, 0.1667, 0.2344], ["N", 0.3333, 0.5, 0.2344], ["N", 0.5, 0.8333, 0.2344], ["N", 0.5, 0.3333, 0.2344], ["N", 0.6667, 0.6667, 0.2344], ["N", 0.8333, 1.0, 0.2344], ["N", 0.6667, 0.1667, 0.2344], ["N", 0.8333, 0.5, 0.2344], ["N", 0.0, 0.8333, 0.2344], ["N", 1.0, 0.3333, 0.2344], ["H", 0.3333, 1.0, 0.2561], ["H", 0.1667, 0.1667, 0.2561], ["H", 0.3333, 0.5, 0.2561], ["H", 0.5, 0.8333, 0.2561], ["H", 0.6667, 0.6667, 0.2561], ["H", 0.6667, 0.1667, 0.2561], ["H", 0.8333, 0.5, 0.2561], ["H", 0.0, 0.8333, 0.2561], ["H", 1.0, 0.3333, 0.2561], ["Sr", 0.4161, 0.5215, 0.8222], ["O", 0.821, 0.6471, 0.6347], ["O", 0.3466, 0.6691, 0.9594], ["O", 0.0235, 0.0061, 0.6353], ["O", 0.6949, 0.3378, 0.9612], ["Sr", 0.0024, 0.6329, 0.6685], ["Ti", 0.6078, 0.5791, 0.8924], ["O", 0.138, 0.8363, 0.9612], ["O", 0.8349, 0.6517, 0.9617], ["O", 0.4269, 0.2812, 0.8292], ["O", 0.2711, 0.2672, 0.9076], ["O", 0.7022, 0.347, 0.7947], ["Ti", 0.5943, 0.8317, 0.7833], ["O", 0.4257, 0.7476, 0.8107], ["O", 0.3707, 0.0019, 0.6813], ["Ti", 0.7008, 0.1728, 0.9444], ["Ti", 0.0019, 0.0461, 0.6711], ["O", 0.4838, 0.4453, 0.7798], ["O", 0.32, 0.4901, 0.7395], ["O", 0.8363, 0.4109, 0.735], ["O", 0.8005, 0.3065, 0.9155], ["O", 0.0101, 0.2983, 0.751], ["Ti", 0.8318, 0.9874, 0.9382], ["Ti", 0.3283, 0.8229, 0.7938], ["O", 0.9601, 0.9777, 0.8232], ["Ti", 0.0039, 0.3308, 0.6517], ["O", 0.166, 0.1669, 0.7541], ["O", 0.7485, 0.4818, 0.684], ["O", 0.5256, 0.0466, 0.9604], ["O", 0.4835, 0.9732, 0.6352], ["O", 0.2368, 0.7131, 0.686], ["Sr", 0.5981, 0.8761, 0.8744], ["Ti", 0.3333, 0.2566, 0.8685], ["Ti", 0.92, 0.3192, 0.7193], ["O", 0.6572, 0.7433, 0.8075], ["Sr", 0.2024, 0.0903, 0.803], ["O", 0.9798, 0.4975, 0.9586], ["Ti", 0.1878, 0.3382, 0.7606], ["O", 0.7246, 0.7051, 0.869], ["O", 0.9905, 0.4155, 0.6859], ["Sr", 0.9848, 0.9708, 0.8748], ["O", 0.1376, 0.0181, 0.6873], ["Sr", 0.6522, 0.1536, 0.7599], ["O", 0.9778, 0.1426, 0.916], ["O", 0.7462, 0.0029, 0.781], ["Sr", 0.9627, 0.1979, 0.8226], ["O", 0.704, 0.0358, 0.9181], ["O", 0.4857, 0.405, 0.7166], ["Sr", 0.3497, 0.7246, 0.7296], ["Sr", 0.3361, 0.1423, 0.7238], ["Sr", 0.1454, 0.4765, 0.9274], ["O", 0.1831, 0.8378, 0.6372], ["Sr", 0.8976, 0.602, 0.8662], ["O", 0.4687, 0.9064, 0.7674], ["Ti", 0.8531, 0.8079, 0.8062], ["O", 0.5204, 0.6766, 0.9092], ["O", 0.8841, 0.673, 0.8189], ["O", 0.8277, 0.1519, 0.9645], ["O", 0.3745, 0.8621, 0.8813], ["O", 0.1141, 0.9812, 0.9189], ["Sr", 0.9134, 0.5944, 0.7728], ["O", 0.3481, 0.0992, 0.8767], ["Ti", 0.8827, 0.2151, 0.8933], ["Ti", 0.5133, 0.6866, 0.9475], ["Ti", 0.671, 0.4154, 0.718], ["O", 0.704, 0.5003, 0.9087], ["Ti", 0.5271, 0.3123, 0.7961], ["O", 0.2994, 0.1534, 0.9596], ["Ti", 0.3721, 0.8157, 0.6603], ["O", 0.5793, 0.2281, 0.7166], ["O", 0.6114, 0.6287, 0.678], ["O", 0.5184, 0.8321, 0.6845], ["Ti", 0.8292, 0.508, 0.9389], ["O", 0.7045, 0.5605, 0.7445], ["O", 0.6842, 0.8419, 0.6354], ["O", 0.3335, 0.1582, 0.6357], ["O", 0.0008, 0.4794, 0.6334], ["O", 0.7844, 0.1482, 0.715], ["O", 0.1023, 0.8307, 0.8659], ["O", 0.4297, 0.1618, 0.7744], ["O", 0.6663, 0.8458, 0.963], ["Ti", 0.5265, 0.5367, 0.7456], ["O", 0.5131, 0.5393, 0.9616], ["Ti", 0.2485, 0.0059, 0.6572], ["O", 0.3477, 0.6731, 0.6365], ["Sr", 0.3483, 0.4815, 0.6692], ["O", 0.5699, 0.7292, 0.7503], ["O", 0.8464, 0.1839, 0.6369], ["Ti", 0.994, 0.8209, 0.9382], ["O", 0.9244, 0.8363, 0.7713], ["O", 0.9716, 0.6683, 0.9174], ["O", 0.1851, 0.7074, 0.7726], ["O", 0.0158, 0.3741, 0.8796], ["O", 0.4604, 0.4571, 0.8704], ["Sr", 0.3337, 0.983, 0.9271], ["Ti", 0.6657, 0.5114, 0.651], ["O", 0.1612, 0.3116, 0.9597], ["Ti", 0.2831, 0.9245, 0.8599], ["O", 0.1723, 0.1993, 0.8521], ["Sr", 0.9029, 0.0093, 0.741], ["O", 0.8339, 0.8504, 0.9194], ["O", 0.8141, 0.0959, 0.8635], ["O", 0.1626, 0.3525, 0.6342], ["O", 0.3004, 0.9329, 0.82], ["O", 0.8386, 0.9216, 0.69], ["O", 0.5024, 0.4827, 0.6334], ["Sr", 0.632, 0.156, 0.669], ["O", 0.9783, 0.9925, 0.9627], ["Ti", 0.1713, 0.1718, 0.9373], ["Ti", 0.6655, 0.8073, 0.672], ["O", 0.0488, 0.2195, 0.6818], ["O", 0.6582, 0.3509, 0.6355], ["O", 0.1904, 0.3504, 0.7985]]}, "definitions": "The barrier for holes is the channel's valence edge less the insulator's, and that for electrons is the insulator's conduction edge less the channel's. By our own rule, the glass's valence edge passes over one filled level for every 20 anions, which in oxides usually puts it 0.2 to 0.7 eV under the highest, and with nitrogen can put it further. Its conduction edge passes over up to as many empty levels that are spread over fewer than ten atoms.", "run_times": ["r²SCAN and HSE06 on the channel's crystal (4 atoms): 11 s on 16 vCPUs (Intel Xeon).", "melt, quench and vibrations of the glass with PET-MAD, 6 runs (104 atoms): 2,027 to 2,237 s each on 4 vCPUs (AMD EPYC).", "r²SCAN relaxation of the glass in the DFT code, 6 runs (104 atoms): 113 to 345 s each on 16 vCPUs (AMD EPYC).", "levels of the glass in the DFT code, once with HSE06 and twice with dielectric-dependent PBE0, 6 runs (104 atoms): 245 to 674 s each on 16 vCPUs (AMD EPYC, Intel Xeon).", "melt and quench of the insulator on the channel with PET-MAD, 10 runs (281 atoms): 1,000 to 1,819 s each on 16 vCPUs (AMD EPYC).", "r²SCAN relaxation of the stack in the DFT code, 10 runs (371 atoms): 382 to 2,041 s each on 16 vCPUs (AMD EPYC, Intel Xeon)."]}